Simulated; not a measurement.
{"formula": "KNaIrCl6", "space_group": "P-31c", "property": "magnetic ground state among collinear orders", "method": {"name": "r²SCAN+rVV10", "program": "The DFT code, and the DFT code for spin–orbit coupling, in r²SCAN's locally collinear form", "known_error": "On insulators without a U in our tests, it told rightly whether a magnet has a net moment or is an antiferromagnet in 124 of 135, missed measured ordered moments by 0.4 μB on average, and gave an order to 9 of 22 that really have none. Its competing phases and elements may have used any of our builds. Put on one zero, their energies agreed within 0.13 meV per atom in nine of ten, but about one magnetic run in fifty ended in another state."}, "notes": ["The moments are spins alone, and a site's is that within a sphere whose radius is about 0.4 of its atom's shortest bond. That holds only a third to three quarters of a 4d or 5d ion's spin.", "The values with spin–orbit coupling rest on a further run, with no atom moved and the spins started along c. All the others leave it out.", "The ground state's two gaps alone don't show whether spin–orbit coupling has inverted the bands.", "Without a U, the gap in r²SCAN+rVV10 of a compound with moments on an open d shell can be several times too narrow.", "The magnetic orders were compared without spin–orbit coupling, which is strong on Ir, and can change which is lowest."], "caution": "Some of these results are doubtful; see the notes after them.", "structure": {"cell": {"a": 6.801, "c": 12.285}, "sites": [["K", "2b", 0, 0, 0], ["Na", "2c", "1/3", "2/3", 0.25], ["Ir", "2d", "2/3", "1/3", 0.25], ["Cl", "12i", 0.0489, 0.3916, 0.6408]], "relaxed_in": "r²SCAN+rVV10", "starting_structure": "a calculated one from the Alexandria database"}, "values": {"magnetic_order": "antiferromagnetic", "kind_of_order_is_decided_in_this_method": false, "net_moment_μB_per_formula_unit": 0.0, "site_moments_μB": {"Ir": [0.54, -0.54], "Cl": [0.03, -0.03]}, "with_spin_orbit": {"sizes_of_spin_moments_μB": {"Ir": 0.07}}, "without_it_on_the_same_k_points": {"sizes_of_spin_moments_μB": {"Ir": 0.55}}, "list_of_orders": [{"order": "the ground state's order (spins opposed in 2/3 of the Ir–Ir pairs at 6.80 Å and half at 7.29 Å)", "energy_meV_per_magnetic_atom": -0.4}, {"order": "spins opposed in 2/3 of the Ir–Ir pairs at 6.80 Å and 1/3 at 7.29 Å", "energy_meV_per_magnetic_atom": -0.3}, {"order": "spins opposed in 2/3 of the Ir–Ir pairs at 6.80 Å and 2/3 at 7.29 Å", "energy_meV_per_magnetic_atom": -0.1}, {"order": "parallel spins", "energy_meV_per_magnetic_atom": 0}]}, "ground_state": {"method": "r²SCAN+rVV10", "program": "The DFT code, and the DFT code for spin–orbit coupling, in r²SCAN's locally collinear form", "energy_above_hull_meV_per_atom": 63}, "notes_on_the_results": {"notes": ["By their coarse meshes of k-points, the list's energies can be several meV off.", "The lowest orders that were compared lie within 1 meV per magnetic atom of each other, so in this method the crystal would order only below about 10 K, if at all, unless other pairs of spins couple more strongly.", "The magnetic order is undecided, since the lowest states are too close to rank with confidence. One of them has a net moment of 1.0 μB per formula unit, and the values are for another. Spins are opposed in 2/3 of the Ir–Ir pairs at 6.80 Å and in half at 7.29 Å. With its spins parallel, the net moment is 1.00 μB per formula unit, which counts the spin outside the spheres too.", "This is the lowest state found from seven collinear starts. The list's distances and energies, per Ir, are from rougher runs with fewer k-points, on the structure relaxed from parallel spins. With the full k-points, and relaxed only where that promised a gain, this state lies 0.5 meV per Ir below parallel spins. Relaxing this order promised next to no gain, so its structure is the one to which the parallel start relaxed. The gap depends on the order: in r²SCAN+rVV10 and on the same k-points, another state, with a net moment of 1.0 μB per formula unit, has no gap. The list leaves out further states, from +0.5 up.", "The two runs' gaps are 0.50 eV with the coupling and 0.26 eV without it. The gap with the coupling is given as it stands, so its difference from the ground state's own gap includes the change of PAW data.", "With spin–orbit coupling, Ir's spin density can point many ways within each atom, and r²SCAN has no unique form for that. The run with it takes the locally collinear form, which follows the spin's direction at each point. The gap and Ir's spin can depend strongly on that choice, and on the code. The projected form, which is the DFT code's default and takes only the spin along one axis, tends to give narrower gaps, and the multicollinear form wider ones. None is known to be the most accurate.", "The integral of the spin density's size, whatever its direction, is 1.08 μB per formula unit with the coupling and 1.07 without it."]}}